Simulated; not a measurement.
{"formula": "Rb2Li5B7O14", "space_group": "Ama2", "property": "piezoelectric response", "method": {"name": "r²SCAN, from the Berry phases and stresses of strained cells, the Born charges and the vibrations at Γ, at 0 K", "program": "dft", "known_error": "In our tests of r²SCAN on three crystals like wurtzite, d₃₃ was 2 to 20% from the measured one, and a soft crystal's coefficients, or those whose electrons' and atoms' parts largely cancel, can be much further off."}, "notes": ["The coefficients are the independent ones of one domain, in Voigt's notation, with x along a and y in the plane of a and b. e is for a held strain, and d for a free crystal. Both change sign in the inverted crystal.", "The remaining notes are on the crystal's structure and ground state.", "The gap in r²SCAN is typically 20 to 30% too narrow, by our tests."], "caution": "Some of these results are doubtful; see the notes after them.", "values": {"largest_longitudinal_e_C_per_m2": 0.51, "largest_longitudinal_d_pC_per_N": 3.1, "largest_shear_d_pC_per_N": 4.2, "size_of_hydrostatic_d_pC_per_N": 0.3, "largest_longitudinal_g_mV_m_per_N": 54.2, "largest_thickness_coupling_k2_percent": 2.5, "largest_shear_thickness_coupling_k2_percent": 1.2, "largest_clamped_film_e31f_C_per_m2": 0.25, "largest_harvesting_figure_GPa": 1.1, "e_C_per_m2": {"e15": -0.12, "e24": -0.01, "e31": -0.06, "e32": -0.08, "e33": 0.51}, "d_pC_per_N": {"d15": -2.6, "d24": -0.2, "d31": -1.7, "d32": -1.1, "d33": 3.1}, "elastic_constants_GPa": {"C11": 45.9, "C12": 10.7, "C13": 10.5, "C22": 130, "C23": 26.5, "C33": 181, "C44": 36.5, "C55": 45.5, "C66": 8.1}}, "structure": {"cell": {"a": 20.637, "b": 13.455, "c": 4.399}, "sites": [["Rb", "8c", 0.1551, 0.1939, 0], ["Li", "4b", 0.25, 0.3364, 0.5039], ["Li", "8c", 0.0113, 0.084, 0.9859], ["Li", "8c", 0.0629, 0.4842, 0.9825], ["B", "4b", 0.25, 0.098, 0.4981], ["B", "8c", 0.0066, 0.1996, 0.5084], ["B", "8c", 0.1262, 0.4308, 0.5104], ["B", "8c", 0.1895, 0.4363, 0.0066], ["O", "4b", 0.25, 0.1974, 0.4957], ["O", "4b", 0.25, 0.3914, 0.9079], ["O", "8c", 0.0078, 0.2181, 0.8258], ["O", "8c", 0.0186, 0.1091, 0.4115], ["O", "8c", 0.072, 0.4784, 0.4198], ["O", "8c", 0.1334, 0.4049, 0.8172], ["O", "8c", 0.1758, 0.4013, 0.321], ["O", "8c", 0.1919, 0.0457, 0.4987]], "relaxed_in": "r²SCAN", "starting_structure": "a measured one from the Crystallography Open Database"}, "ground_state": {"method": "r²SCAN", "program": "dft", "energy_above_hull_meV_per_atom": 0, "magnetic_order": "none"}, "notes_on_the_results": {"notes": ["The longitudinal e is largest in size along c, at +0.51 C/m². Of that, −0.24 comes from the electrons with the atoms held, and +0.75 from the atoms' shifts.", "A plate's most nearly longitudinal thickness vibration has a coupling k² of up to 2.5%, with the plate's normal along c. Along it, the static permittivity with the cell held is 6.2, and the stiffness against stretching is 181 GPa. A shear thickness vibration's k² is up to 1.2%, with the normal along (x, y, z) = (0.64, 0.00, 0.77). Its motion is along (x, y, z) = (0.96, 0.00, −0.29), with an e of 0.16 C/m² in size and a stiffness at zero field of 37.2 GPa. The static permittivity along that normal is 6.1.", "In a film that its substrate holds in the plane, the transverse coefficient e₃₁,f, which is the charge on its faces for a stretch in the plane, is up to 0.25 C/m² in size, with the film's normal along (x, y, z) = (0.92, 0.00, 0.39). With that normal, e₃₁,f is +0.25 C/m² for a stretch along (x, y, z) = (−0.39, 0.00, 0.92), against −0.02 for one across that. Of the +0.25, −0.18 comes from the electrons with the atoms held, and +0.43 from the atoms' shifts. The harvesting figure e₃₁,f²/ε is up to 1.1 GPa, with the normal along (x, y, z) = (0.92, 0.00, 0.39), where the film's relative permittivity is 5.9.", "In size, the largest longitudinal d is 3.1 pC/N, along c. The largest voltage coefficient g of a plate with electrodes on its faces, which is d over the free crystal's permittivity, both along its normal, is 54.2 mV m/N, along c. The largest shear coefficient of any cut is 4.2 pC/N in size, with the field along (x, y, z) = (0.52, 0.00, 0.85), and the shear in a plane that contains the field. The hydrostatic coefficient, which is the polarisation that an equal pressure on all sides gives, is 0.3 pC/N in size. For a field along the polar axis, in whichever sense gives the larger result, the least of the three principal strain coefficients is −1.7 pC/N.", "The lowest vibration at Γ, at 35 cm⁻¹, is too near zero to tell whether the crystal would distort."]}, "run_times": {"this_property": ["r²SCAN DFPT Γ-point phonons, permittivity and Born charges with their ground state (56 atoms, 24 k-points, further k-points of its own for the field's response): 3.5 min on 16 vCPUs (Intel Xeon).", "r²SCAN single point with Berry-phase polarisation, 7 runs (56 atoms, 72 k-points): 21 s to 2.1 min each on 16 vCPUs, summing to 5.9 min.", "Together these used 2.5 vCPU-hours."]}}